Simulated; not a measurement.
{"subject": "A step of wet etching: the Si–O bond of SiF₃–OSi(OH)₃, attacked in water by HF, with 2 further water molecules", "context": "The cluster is a free molecule that stands for one site of SiO₂, with no lattice to hold it. The etchant is met in dilute HF. Clusters and etchants are crossed systematically, so this needn't be a workable etch, and one step's rate isn't a film's etch rate.", "cluster_smiles": "O[Si](O)(O)[O:2][Si:1](F)(F)F", "etchant_smiles": "[FH:3]", "numbered_atoms": "1 is the centre, 2 leaves it, and 3 or an atom like it attacks. Protons on N, O, S and halogens are free to move, so the names are of the starting forms.", "total_charge": 0, "method": {"search": "A learned potential (OrbMol-v2), with a correction for the solvent that we fitted to DFT, searched at random for the complexes, intermediates and saddles, with protons passing directly or by way of the other molecules. It kept only paths on which the named etchant breaks the named bond, though a water may bind the centre too, and which leave the cluster's other bonds whole. So an attack by another of the molecules, on another bond or on a capping group may be faster. Most of that search ran on a quicker network that we taught to copy the potential, which then refined the lowest. All structures are closed shells, so no path by way of radicals, or of the solid's own electrons and holes, was searched.", "structures_and_vibrations": "B3LYP-D4 in PySCF, in a C-PCM continuum of water with SMD's radii (but at least 2 Å for metals), then converged the lowest candidates, followed each saddle downhill to both its ends by relaxations in short steps, and gave the vibrations, by differences of its forces. Its basis is def2-SVP on H to F, and def2-TZVP on heavier atoms without the main groups' f functions, with diffuse functions on N, chalcogens and halogens. Every structure, vibration and energy here is from DFT or beyond. ", "energies": "Final energies are single points by PySCF, in the def2-TZVPD basis with density fitting, in SMD's continuum of water at 25 °C, with SMD18's radii for Br and I and at least 2 Å for each metal. Elements past Kr have def2's scalar-relativistic core potentials, and there is no other relativity, no spin–orbit coupling and no counterpoise correction. The second continuum is C-PCM, with 1.2 times the van der Waals radii (1.32 Å for H, and at least 2.4 Å for metals) and no surface tensions. The values in a vacuum are on the same structures. There most ions with two or more negative charges don't bind their last electrons, which only the basis holds in. CCSD(T) is a composite estimate of its basis limit in a vacuum, with ωB97M-V's solvation energy added: Hartree–Fock in quadruple zeta, MP2's correlation extrapolated from triple and quadruple zeta (both by PySCF), and Psi4's DLPNO-CCSD(T) less its local MP2 in triple zeta, with its normal cut-offs, but for a tight one on pairs and looser ones on triples. The bases are jun-cc-pV(n+d)Z for H, B to F and Al to Cl, cc-pwCVnZ for the d block, and aug-cc-pwCVnZ less its highest diffuse shell for the heavier p block, with core potentials from Cu on. The d block's outer cores and the heavier p block's d shells are correlated, and other cores are frozen. On 14 small reactions of ours, the local approximation was 0.014 eV (0.6% of their mean size) from canonical CCSD(T) on average, and at most 0.04 eV (3%), and bound every complex a little too weakly.", "charges_and_bond_orders": "Charges, Wiberg's bond orders (both in intrinsic atomic orbitals) and frontier levels are ωB97M-V's in SMD. Atoms are numbered by their lines in that point's own structure, and angles are in degrees.", "free_energies": "A free energy adds to each method's energy the zero-point and thermal terms of a rigid rotor and harmonic oscillator, with Grimme's free-rotor entropy for soft modes, at 1 mol/L. Each state is the lowest arrangement that was found for it, with no symmetry number or entropy of conformers, so values are for one bond. Changes of conformer and of hydrogen bonds, the moves of protons away from an intermediate's centre or within the reactants' and products' complexes, and a metal's uptake of water are all taken to be fast.", "barriers_and_rates": "The barrier is the largest rise in free energy along the path, from the separate reactants, their complex, or any intermediate that is reached before that rise's top. B3LYP-D4, with estimated thermal terms, judges which minima off the path are so reached. But where such a minimum seemed deep enough to raise the barrier, and its way in lay within about 30 kJ/mol of that top, ωB97M-V at 25 °C settles it for all methods. Every method's barrier is along the path that is lowest by ωB97M-V, which needn't be its own lowest. Rates are Eyring's, with no tunnelling or recrossing. The continuum is that of pure water at 25 °C at every temperature, which is a rough stand-in for a hot or concentrated bath, and its own entropy is counted in the energy. Bringing molecules together costs a gas's entropy here, so a barrier from the separate reactants probably grows too fast with temperature, by roughly 15 kJ/mol in 100 K, and these rates give no reliable activation energy."}, "known_errors": "These calculations missed their check against measurements, in every method. On 31 measured rates of molecules in water, ωB97M-V's barriers are 13 kJ/mol (17%) off on average, which is over a hundredfold in rate. It orders 49 of 53 clearly different pairs of molecules' rates rightly, but its differences are about as far off as the measured ones are large. Against 19 etch rates of Si, Ge and their compounds, each taken as one site's barrier, it's 27 kJ/mol (30%) off, and orders only 16 of 21 clear pairs rightly, so it doesn't predict selectivities. Its 22 activation energies are 30 kJ/mol (51%) too low on average. No molecule tested an oxidation, fluoride's attack on Si, or any bond of Si or Ge but Si–O, and nothing tested HfO₂, ZrO₂, a low-k film or any III–V compound but AlN. For Si–O bonds, ωB97M-V's barriers are 13 kJ/mol (19%) too high on average for four methylsiloxanes with H₃O⁺ and OH⁻, but 30 (30%) too low against six etch rates of silica. In our own tests, three new searches in place of the one, with an earlier and less thorough way of following them up, moved 102 barriers by 4 kJ/mol (6%) on average, 13 of them by over 10, and by at most 26. Converging and vibrating the structures again in a triple-zeta basis on every atom moved 21 smaller cases' barriers by 1.2 kJ/mol (1.4%) on average, and by at most 4. The forces leave out the grid's response. Adding it, on a finer grid, moved 34 structures' free energies by 0.3 kJ/mol on average (0.4% of a typical barrier), and by at most 3.", "separate_reactants": {"about": "The zero of every level is the cluster alone at 1 mol/L, and the etchant together with its waters at 1 mol/L, each in the continuum.", "cluster": {"centre": "Si6", "centre's_charge": 2.16, "centre's_neighbours": [{"atoms": "Si6–O5", "group": "O(Si), which leaves", "length_ang": 1.58, "bond_order": 0.79, "charge": -1.03, "hydrogen_bonds_accepted": 0}, {"atoms": "Si6–F7", "group": "F", "length_ang": 1.584, "bond_order": 0.66, "charge": -0.57, "hydrogen_bonds_accepted": 0, "angle_from_the_leaving_atom": 112}, {"atoms": "Si6–F8", "group": "F", "length_ang": 1.582, "bond_order": 0.67, "charge": -0.57, "hydrogen_bonds_accepted": 0, "angle_from_the_leaving_atom": 111}, {"atoms": "Si6–F9", "group": "F", "length_ang": 1.584, "bond_order": 0.66, "charge": -0.57, "hydrogen_bonds_accepted": 0, "angle_from_the_leaving_atom": 112}], "highest_filled_eV": -11.769, "lowest_empty_eV": 0.443, "imaginary_modes_counted_as_real_per_cm": ["36i"]}, "etchant_with_its_waters": {"molecules": "HF + 2 H₂O", "highest_filled_eV": -11.916}}, "mechanism": "associative: the centre takes a new group, and the bond breaks afterwards", "lowest_path_found": [{"point": "the reactants' complex", "molecules": "Si₂H₃O₄F₃ + HF + 2 H₂O", "free_energy_at_25_C_kJ_per_mol": {"ωB97M-V": 18.6, "PBE0-D3(BJ)": 16.5, "r²SCAN-D4": 12.0, "LC-ωPBE-D3(BJ)": 21.8, "CCSD(T)": 23.1, "ωB97M-V in C-PCM": 23.3}, "energy_without_thermal_terms_by_ωB97M-V_kJ_per_mol": -40.8, "centre": "Si6", "centre's_charge": 2.14, "centre's_neighbours": [{"atoms": "Si6–O5", "group": "O(Si), which leaves", "length_ang": 1.573, "bond_order": 0.8, "charge": -1.02, "hydrogen_bonds_accepted": 0}, {"atoms": "Si6–F7", "group": "F", "length_ang": 1.589, "bond_order": 0.66, "charge": -0.57, "hydrogen_bonds_accepted": 0, "angle_from_the_leaving_atom": 111}, {"atoms": "Si6–F8", "group": "F", "length_ang": 1.584, "bond_order": 0.66, "charge": -0.57, "hydrogen_bonds_accepted": 0, "angle_from_the_leaving_atom": 113}, {"atoms": "Si6–F9", "group": "F", "length_ang": 1.584, "bond_order": 0.66, "charge": -0.57, "hydrogen_bonds_accepted": 0, "angle_from_the_leaving_atom": 114}]}, {"point": "saddle 1", "what": "Between the two ends of its descents, Si6–F10 forms and H16 moves from F10 to O11.", "unstable_mode_per_cm": "211i", "that_mode_mostly_changes": ["Si6–F10", "F10–H16"], "free_energy_at_25_C_kJ_per_mol": {"ωB97M-V": 31.4, "PBE0-D3(BJ)": 33.0, "r²SCAN-D4": 22.4, "LC-ωPBE-D3(BJ)": 36.0, "CCSD(T)": 44.3, "ωB97M-V in C-PCM": 46.3}, "energy_without_thermal_terms_by_ωB97M-V_kJ_per_mol": -33.3, "centre": "Si6", "centre's_charge": 2.09, "centre's_neighbours": [{"atoms": "Si6–O5", "group": "O(Si), which leaves", "length_ang": 1.597, "bond_order": 0.77, "charge": -1.02, "hydrogen_bonds_accepted": 0}, {"atoms": "Si6–F7", "group": "F", "length_ang": 1.619, "bond_order": 0.6, "charge": -0.6, "hydrogen_bonds_accepted": 0, "angle_from_the_leaving_atom": 102}, {"atoms": "Si6–F8", "group": "F", "length_ang": 1.594, "bond_order": 0.65, "charge": -0.57, "hydrogen_bonds_accepted": 0, "angle_from_the_leaving_atom": 119}, {"atoms": "Si6–F9", "group": "F", "length_ang": 1.595, "bond_order": 0.64, "charge": -0.57, "hydrogen_bonds_accepted": 0, "angle_from_the_leaving_atom": 118}, {"atoms": "Si6–F10", "group": "F", "length_ang": 2.269, "bond_order": 0.19, "charge": -0.6, "hydrogen_bonds_accepted": 2, "angle_from_the_leaving_atom": 84}], "other_changing_bonds": [{"atoms": "F10–H16", "length_ang": 1.262, "bond_order": 0.3}, {"atoms": "O11–H16", "length_ang": 1.108, "bond_order": 0.52}]}, {"point": "intermediate 1", "what": "an adduct", "molecules": "Si₂H₃O₄F₄⁻ + H₃O⁺ + H₂O", "free_energy_at_25_C_kJ_per_mol": {"ωB97M-V": 2.5, "PBE0-D3(BJ)": 3.7, "r²SCAN-D4": -5.4, "LC-ωPBE-D3(BJ)": 4.3, "CCSD(T)": 15.5, "ωB97M-V in C-PCM": 19.8}, "energy_without_thermal_terms_by_ωB97M-V_kJ_per_mol": -65.0, "centre": "Si6", "centre's_charge": 2.06, "centre's_neighbours": [{"atoms": "Si6–O5", "group": "O(Si), which leaves", "length_ang": 1.651, "bond_order": 0.67, "charge": -1.03, "hydrogen_bonds_accepted": 0}, {"atoms": "Si6–F7", "group": "F", "length_ang": 1.699, "bond_order": 0.51, "charge": -0.63, "hydrogen_bonds_accepted": 1, "angle_from_the_leaving_atom": 93}, {"atoms": "Si6–F8", "group": "F", "length_ang": 1.631, "bond_order": 0.6, "charge": -0.6, "hydrogen_bonds_accepted": 0, "angle_from_the_leaving_atom": 120}, {"atoms": "Si6–F9", "group": "F", "length_ang": 1.629, "bond_order": 0.61, "charge": -0.6, "hydrogen_bonds_accepted": 0, "angle_from_the_leaving_atom": 120}, {"atoms": "Si6–F10", "group": "F", "length_ang": 1.711, "bond_order": 0.49, "charge": -0.61, "hydrogen_bonds_accepted": 1, "angle_from_the_leaving_atom": 90}]}, {"point": "saddle 2", "what": "Between the two ends of its descents, Si6–O12 forms and H18 moves from O11 to O5.", "unstable_mode_per_cm": "75i", "that_mode_mostly_changes": ["Si6–O12"], "free_energy_at_25_C_kJ_per_mol": {"ωB97M-V": 38.4, "PBE0-D3(BJ)": 46.9, "r²SCAN-D4": 32.7, "LC-ωPBE-D3(BJ)": 43.9, "CCSD(T)": 51.7, "ωB97M-V in C-PCM": 55.9}, "energy_without_thermal_terms_by_ωB97M-V_kJ_per_mol": -26.6, "centre": "Si6", "centre's_charge": 2.05, "centre's_neighbours": [{"atoms": "Si6–O5", "group": "O(Si), which leaves", "length_ang": 1.724, "bond_order": 0.58, "charge": -0.96, "hydrogen_bonds_accepted": 1}, {"atoms": "Si6–F7", "group": "F", "length_ang": 1.673, "bond_order": 0.54, "charge": -0.63, "hydrogen_bonds_accepted": 0, "angle_from_the_leaving_atom": 87}, {"atoms": "Si6–F8", "group": "F", "length_ang": 1.623, "bond_order": 0.6, "charge": -0.6, "hydrogen_bonds_accepted": 0, "angle_from_the_leaving_atom": 107}, {"atoms": "Si6–F9", "group": "F", "length_ang": 1.641, "bond_order": 0.6, "charge": -0.6, "hydrogen_bonds_accepted": 0, "angle_from_the_leaving_atom": 146}, {"atoms": "Si6–F10", "group": "F", "length_ang": 1.68, "bond_order": 0.53, "charge": -0.61, "hydrogen_bonds_accepted": 0, "angle_from_the_leaving_atom": 88}, {"atoms": "Si6–O12", "group": "OH₂", "length_ang": 3.005, "bond_order": 0.05, "charge": -0.73, "hydrogen_bonds_accepted": 1, "angle_from_the_leaving_atom": 74}], "other_changing_bonds": [{"atoms": "O5–H18", "length_ang": 1.39, "bond_order": 0.25}, {"atoms": "O11–H18", "length_ang": 1.083, "bond_order": 0.56}]}, {"point": "intermediate 2", "what": "an adduct", "molecules": "Si₂H₆O₅F₄ + H₂O", "free_energy_at_25_C_kJ_per_mol": {"ωB97M-V": 6.9, "PBE0-D3(BJ)": 18.6, "r²SCAN-D4": 4.0, "LC-ωPBE-D3(BJ)": 11.7, "CCSD(T)": 21.3, "ωB97M-V in C-PCM": 16.6}, "energy_without_thermal_terms_by_ωB97M-V_kJ_per_mol": -64.4, "centre": "Si6", "centre's_charge": 2.01, "centre's_neighbours": [{"atoms": "Si6–O5", "group": "OH(Si), which leaves", "length_ang": 1.908, "bond_order": 0.38, "charge": -0.86, "hydrogen_bonds_accepted": 0}, {"atoms": "Si6–F7", "group": "F", "length_ang": 1.656, "bond_order": 0.56, "charge": -0.62, "hydrogen_bonds_accepted": 0, "angle_from_the_leaving_atom": 89}, {"atoms": "Si6–F8", "group": "F", "length_ang": 1.656, "bond_order": 0.56, "charge": -0.62, "hydrogen_bonds_accepted": 0, "angle_from_the_leaving_atom": 175}, {"atoms": "Si6–F9", "group": "F", "length_ang": 1.673, "bond_order": 0.52, "charge": -0.62, "hydrogen_bonds_accepted": 0, "angle_from_the_leaving_atom": 85}, {"atoms": "Si6–F10", "group": "F", "length_ang": 1.663, "bond_order": 0.54, "charge": -0.63, "hydrogen_bonds_accepted": 0, "angle_from_the_leaving_atom": 87}, {"atoms": "Si6–O11", "group": "OH₂", "length_ang": 1.923, "bond_order": 0.38, "charge": -0.68, "hydrogen_bonds_accepted": 0, "angle_from_the_leaving_atom": 86}], "imaginary_modes_counted_as_real_per_cm": ["59i"]}, {"point": "saddle 3", "what": "Between the two ends of its descents, Si6–O5 breaks and H17 moves from O11 to O12.", "unstable_mode_per_cm": "68i", "that_mode_mostly_changes": ["O11–H17", "O5–Si6", "O12–H17"], "free_energy_at_25_C_kJ_per_mol": {"ωB97M-V": 23.7, "PBE0-D3(BJ)": 31.3, "r²SCAN-D4": 15.5, "LC-ωPBE-D3(BJ)": 29.1, "CCSD(T)": 40.0, "ωB97M-V in C-PCM": 36.4}, "energy_without_thermal_terms_by_ωB97M-V_kJ_per_mol": -43.0, "centre": "Si6", "centre's_charge": 2.04, "centre's_neighbours": [{"atoms": "Si6–O5", "group": "OH(Si), which leaves", "length_ang": 2.619, "bond_order": 0.1, "charge": -0.88, "hydrogen_bonds_accepted": 0}, {"atoms": "Si6–F7", "group": "F", "length_ang": 1.627, "bond_order": 0.59, "charge": -0.61, "hydrogen_bonds_accepted": 0, "angle_from_the_leaving_atom": 178}, {"atoms": "Si6–F8", "group": "F", "length_ang": 1.667, "bond_order": 0.56, "charge": -0.6, "hydrogen_bonds_accepted": 1, "angle_from_the_leaving_atom": 77}, {"atoms": "Si6–F9", "group": "F", "length_ang": 1.662, "bond_order": 0.54, "charge": -0.62, "hydrogen_bonds_accepted": 0, "angle_from_the_leaving_atom": 82}, {"atoms": "Si6–F10", "group": "F", "length_ang": 1.66, "bond_order": 0.56, "charge": -0.62, "hydrogen_bonds_accepted": 0, "angle_from_the_leaving_atom": 81}, {"atoms": "Si6–O11", "group": "OH", "length_ang": 1.736, "bond_order": 0.57, "charge": -0.8, "hydrogen_bonds_accepted": 1, "angle_from_the_leaving_atom": 80}], "other_changing_bonds": [{"atoms": "O11–H17", "length_ang": 1.298, "bond_order": 0.33}, {"atoms": "O12–H17", "length_ang": 1.132, "bond_order": 0.49}]}, {"point": "the products' complex", "molecules": "SiHOF₄⁻ + SiH₄O₄ + H₃O⁺", "free_energy_at_25_C_kJ_per_mol": {"ωB97M-V": 14.9, "PBE0-D3(BJ)": 16.1, "r²SCAN-D4": 7.1, "LC-ωPBE-D3(BJ)": 18.4, "CCSD(T)": 25.4, "ωB97M-V in C-PCM": 32.4}, "energy_without_thermal_terms_by_ωB97M-V_kJ_per_mol": -54.9, "centre": "Si6", "centre's_charge": 2.07, "centre's_neighbours": [{"atoms": "Si6–O5", "group": "OH(Si), which leaves", "length_ang": 4.126, "bond_order": 0, "charge": -0.92, "hydrogen_bonds_accepted": 0}, {"atoms": "Si6–F7", "group": "F", "length_ang": 1.675, "bond_order": 0.54, "charge": -0.64, "hydrogen_bonds_accepted": 0}, {"atoms": "Si6–F8", "group": "F", "length_ang": 1.698, "bond_order": 0.5, "charge": -0.61, "hydrogen_bonds_accepted": 1}, {"atoms": "Si6–F9", "group": "F", "length_ang": 1.626, "bond_order": 0.61, "charge": -0.59, "hydrogen_bonds_accepted": 0}, {"atoms": "Si6–F10", "group": "F", "length_ang": 1.642, "bond_order": 0.58, "charge": -0.58, "hydrogen_bonds_accepted": 1}, {"atoms": "Si6–O11", "group": "OH", "length_ang": 1.676, "bond_order": 0.66, "charge": -0.84, "hydrogen_bonds_accepted": 1}]}], "barrier": {"at_25_C_kJ_per_mol": {"ωB97M-V": 38.4, "PBE0-D3(BJ)": 46.9, "r²SCAN-D4": 38.1, "LC-ωPBE-D3(BJ)": 43.9, "CCSD(T)": 51.7, "ωB97M-V in C-PCM": 55.9}, "range_over_the_methods_kJ_per_mol": 17.8, "that_range_as_percent_of_ωB97M-V's_barrier": 46, "by_ωB97M-V_it_runs": "from the separate reactants to saddle 2", "its_parts_by_ωB97M-V_kJ_per_mol": {"energy_in_a_vacuum": 32.8, "the_continuum": -59.4, "zero_point_energy": 9.5, "thermal_enthalpy": -2.7, "minus_T_times_entropy": 58.1}, "the_same_rise_by_the_structures'_B3LYP-D4_kJ_per_mol": 44.9}, "rates": [{"celsius": 25, "barrier_by_ωB97M-V_kJ_per_mol": 38.4, "log10_of_the_rate_per_second_with_1_mol_per_L_of_etchant": {"ωB97M-V": 6.1, "PBE0-D3(BJ)": 4.6, "r²SCAN-D4": 6.1, "LC-ωPBE-D3(BJ)": 5.1, "CCSD(T)": 3.7, "ωB97M-V in C-PCM": 3.0}, "log10_of_the_dilute_rate_constant_from_the_separate_reactants_by_ωB97M-V_L_per_mol_s": 6.1}, {"celsius": 80, "barrier_by_ωB97M-V_kJ_per_mol": 49.0, "log10_of_the_rate_per_second_with_1_mol_per_L_of_etchant": {"ωB97M-V": 5.6, "PBE0-D3(BJ)": 4.4, "r²SCAN-D4": 6.5, "LC-ωPBE-D3(BJ)": 4.8, "CCSD(T)": 3.6, "ωB97M-V in C-PCM": 3.0}}], "another_path": {"mechanism": "associative: the centre takes a new group, and the bond breaks afterwards", "points": ["the reactants' complex", "saddle 1", "intermediate 1", {"point": "saddle 4", "what": "Between the two ends of its descents, Si6–O11 forms.", "unstable_mode_per_cm": "73i", "that_mode_mostly_changes": ["Si6–O11"], "free_energy_at_25_C_kJ_per_mol": {"ωB97M-V": 39.1, "PBE0-D3(BJ)": 46.8, "r²SCAN-D4": 34.9, "LC-ωPBE-D3(BJ)": 45.0, "CCSD(T)": 53.5, "ωB97M-V in C-PCM": 53.9}, "energy_without_thermal_terms_by_ωB97M-V_kJ_per_mol": -32.3, "centre": "Si6", "centre's_charge": 2.04, "centre's_neighbours": [{"atoms": "Si6–O5", "group": "O(Si), which leaves", "length_ang": 1.667, "bond_order": 0.65, "charge": -1.03, "hydrogen_bonds_accepted": 0}, {"atoms": "Si6–F7", "group": "F", "length_ang": 1.649, "bond_order": 0.58, "charge": -0.61, "hydrogen_bonds_accepted": 0, "angle_from_the_leaving_atom": 152}, {"atoms": "Si6–F8", "group": "F", "length_ang": 1.735, "bond_order": 0.47, "charge": -0.58, "hydrogen_bonds_accepted": 1, "angle_from_the_leaving_atom": 88}, {"atoms": "Si6–F9", "group": "F", "length_ang": 1.627, "bond_order": 0.59, "charge": -0.61, "hydrogen_bonds_accepted": 0, "angle_from_the_leaving_atom": 105}, {"atoms": "Si6–F10", "group": "F", "length_ang": 1.67, "bond_order": 0.55, "charge": -0.63, "hydrogen_bonds_accepted": 0, "angle_from_the_leaving_atom": 92}, {"atoms": "Si6–O11", "group": "OH₂", "length_ang": 2.801, "bond_order": 0.07, "charge": -0.73, "hydrogen_bonds_accepted": 1, "angle_from_the_leaving_atom": 78}]}, {"point": "intermediate 3", "what": "an adduct", "molecules": "Si₂H₅O₅F₄⁻ + H₃O⁺", "free_energy_at_25_C_kJ_per_mol": {"ωB97M-V": 20.0, "PBE0-D3(BJ)": 31.9, "r²SCAN-D4": 17.2, "LC-ωPBE-D3(BJ)": 26.1, "CCSD(T)": 36.5, "ωB97M-V in C-PCM": 40.6}, "energy_without_thermal_terms_by_ωB97M-V_kJ_per_mol": -54.9, "centre": "Si6", "centre's_charge": 1.98, "centre's_neighbours": [{"atoms": "Si6–O5", "group": "O(Si), which leaves", "length_ang": 1.704, "bond_order": 0.6, "charge": -1.03, "hydrogen_bonds_accepted": 0}, {"atoms": "Si6–F7", "group": "F", "length_ang": 1.674, "bond_order": 0.53, "charge": -0.64, "hydrogen_bonds_accepted": 0, "angle_from_the_leaving_atom": 96}, {"atoms": "Si6–F8", "group": "F", "length_ang": 1.692, "bond_order": 0.51, "charge": -0.63, "hydrogen_bonds_accepted": 0, "angle_from_the_leaving_atom": 96}, {"atoms": "Si6–F9", "group": "F", "length_ang": 1.748, "bond_order": 0.45, "charge": -0.59, "hydrogen_bonds_accepted": 1, "angle_from_the_leaving_atom": 93}, {"atoms": "Si6–F10", "group": "F", "length_ang": 1.67, "bond_order": 0.53, "charge": -0.64, "hydrogen_bonds_accepted": 0, "angle_from_the_leaving_atom": 96}, {"atoms": "Si6–O12", "group": "OH₂", "length_ang": 1.986, "bond_order": 0.34, "charge": -0.67, "hydrogen_bonds_accepted": 0, "angle_from_the_leaving_atom": 178}]}, {"point": "saddle 5", "what": "Between the two ends of its descents, H20 moves from O11 to O5.", "unstable_mode_per_cm": "133i", "that_mode_mostly_changes": ["O5–H20"], "free_energy_at_25_C_kJ_per_mol": {"ωB97M-V": 36.7, "PBE0-D3(BJ)": 50.4, "r²SCAN-D4": 35.0, "LC-ωPBE-D3(BJ)": 42.7, "CCSD(T)": 53.2, "ωB97M-V in C-PCM": 56.0}, "energy_without_thermal_terms_by_ωB97M-V_kJ_per_mol": -37.4, "centre": "Si6", "centre's_charge": 1.99, "centre's_neighbours": [{"atoms": "Si6–O5", "group": "O(Si), which leaves", "length_ang": 1.729, "bond_order": 0.56, "charge": -1.04, "hydrogen_bonds_accepted": 0}, {"atoms": "Si6–F7", "group": "F", "length_ang": 1.676, "bond_order": 0.54, "charge": -0.64, "hydrogen_bonds_accepted": 0, "angle_from_the_leaving_atom": 170}, {"atoms": "Si6–F8", "group": "F", "length_ang": 1.664, "bond_order": 0.55, "charge": -0.63, "hydrogen_bonds_accepted": 0, "angle_from_the_leaving_atom": 95}, {"atoms": "Si6–F9", "group": "F", "length_ang": 1.684, "bond_order": 0.52, "charge": -0.63, "hydrogen_bonds_accepted": 0, "angle_from_the_leaving_atom": 92}, {"atoms": "Si6–F10", "group": "F", "length_ang": 1.755, "bond_order": 0.44, "charge": -0.57, "hydrogen_bonds_accepted": 1, "angle_from_the_leaving_atom": 88}, {"atoms": "Si6–O12", "group": "OH₂", "length_ang": 1.963, "bond_order": 0.35, "charge": -0.68, "hydrogen_bonds_accepted": 0, "angle_from_the_leaving_atom": 86}], "other_changing_bonds": [{"atoms": "O5–H20", "length_ang": 2.065, "bond_order": 0.03}]}, "intermediate 2", "saddle 3", "the products' complex"], "barrier_at_25_C_kJ_per_mol": {"ωB97M-V": 39.1, "PBE0-D3(BJ)": 50.4, "r²SCAN-D4": 40.3, "LC-ωPBE-D3(BJ)": 45.0, "CCSD(T)": 53.5, "ωB97M-V in C-PCM": 56.0}}, "net_reaction": {"about": "That bond's reaction with the neutral reagent, between separate molecules in the continuum with no explicit water, each at 1 mol/L but for water, which is pure. Against eight measured equilibria, ωB97M-V's net reactions are 28 kJ/mol (109%) too favourable for the four in which HF replaces a borate's OH, and 6 (47%) off on average for the rest. Against the NBS tables (Wagman et al., J. Phys. Chem. Ref. Data 11, Suppl. 2, 1982), ωB97M-V in SMD hydrates a lone HF 14 kJ/mol (43%) too weakly, and a water 4 kJ/mol (16%) too strongly, which by itself makes the side with HF too high.", "smiles": "F + O[Si](O)(O)O[Si](F)(F)F >> F[Si](F)(F)F + O[Si](O)(O)O", "free_energy_at_25_C_kJ_per_mol": {"ωB97M-V": -12.5, "PBE0-D3(BJ)": -11.0, "r²SCAN-D4": -15.7, "LC-ωPBE-D3(BJ)": -8.5, "CCSD(T)": -12.9, "ωB97M-V in C-PCM": -8.7}, "energy_without_thermal_terms_by_ωB97M-V_kJ_per_mol": -4.9}, "other_saddles_or_held_points": {"about": "These are the structures' own B3LYP-D4 energies, with no thermal terms, above the reactants' complex. None is on the paths above.", "list": [{"between": ["the reactants' complex", "an adduct"], "is_a_saddle": true, "energy_kJ_per_mol": 14.4, "changing_bonds_ang": ["Si–O 2.19"]}, {"between": ["intermediate 2", "an adduct"], "is_a_saddle": true, "energy_kJ_per_mol": 28.1, "changing_bonds_ang": ["Si–O 3.15"]}, {"between": ["intermediate 2", "an adduct"], "is_a_saddle": true, "energy_kJ_per_mol": 38.0, "changing_bonds_ang": ["Si–F 2.21", "F–H 1.02", "O–H 1.40"]}]}, "starts_in_the_search": 10103, "series": ["Si–OSi(OH)₃, with OH or F on the centre, in which what changes is the number of F groups on the centre", "SiF–OSi(OH)₃, with F or OSi(OH)₃ on the centre, in which what changes is the number of OSi(OH)₃ groups on the centre", "SiF₃ bound to another Si through O, in which what changes is the group that leaves", "SiF₃ bound to a glass's dopant through O, in which what changes is the group that leaves", "MF₃–OM(OH)₃, in which what changes is the element M", "MF₃–OSi(OH)₃, in which what changes is the element M", "SiF₃–OSi(OH)₃ with each etchant"], "structures_ang": {"the separate cluster": ["O -0.281 1.280 1.276", "Si -0.908 -0.029 0.536", "O -2.305 0.234 -0.246", "O -1.263 -1.268 1.523", "O 0.275 -0.456 -0.522", "Si 1.671 -0.263 -1.237", "F 1.926 1.240 -1.670", "F 1.758 -1.148 -2.545", "F 2.882 -0.685 -0.307", "H -0.795 1.749 1.951", "H -2.367 0.950 -0.896", "H -0.592 -1.604 2.136"], "the reactants' complex": ["O 2.368 -0.799 -2.281", "Si 1.426 -0.659 -0.963", "O 0.530 -2.006 -0.924", "O 2.378 -0.410 0.331", "O 0.399 0.622 -1.104", "Si -0.246 2.055 -1.017", "F 0.175 2.934 -2.272", "F -1.829 2.009 -1.040", "F 0.208 2.886 0.253", "F 0.987 0.268 2.545", "O -1.859 -1.773 0.337", "O -1.202 0.542 1.589", "H 3.117 -0.196 -2.398", "H -0.355 -1.976 -0.481", "H 1.956 -0.168 1.185", "H 0.034 0.383 2.174", "H -2.078 -2.515 0.924", "H -2.612 -1.699 -0.272", "H -1.880 0.808 2.230", "H -1.516 -0.307 1.184"], "saddle 1": ["O -1.126 -1.627 -0.929", "Si -1.526 -0.058 -1.065", "O -2.556 0.103 -2.315", "O -2.305 0.573 0.221", "O -0.148 0.809 -1.305", "Si 0.953 1.856 -0.812", "F 1.733 2.185 -2.193", "F 0.494 3.336 -0.437", "F 2.190 1.312 0.035", "F -0.011 1.529 1.216", "O 0.826 -0.356 2.383", "O 1.148 -2.144 0.515", "H -0.312 -1.865 -0.424", "H -2.411 -0.425 -3.115", "H -1.692 1.028 0.837", "H 0.430 0.534 1.855", "H 0.155 -0.672 3.015", "H 0.966 -1.090 1.696", "H 1.238 -3.061 0.825", "H 1.953 -1.966 -0.002"], "intermediate 1": ["O 0.972 -2.840 -0.314", "Si 0.531 -1.568 0.609", "O 1.123 -1.780 2.110", "O -1.107 -1.436 0.778", "O 0.969 -0.161 -0.056", "Si 1.216 0.573 -1.514", "F 1.202 -0.904 -2.354", "F -0.058 1.070 -2.403", "F 2.729 0.851 -2.049", "F 1.238 2.105 -0.754", "O -0.881 2.662 0.807", "O -2.415 0.770 0.390", "H 1.072 -2.638 -1.262", "H 2.044 -2.060 2.220", "H -1.619 -2.142 1.202", "H -0.053 2.518 0.291", "H -0.613 2.687 1.740", "H -1.737 1.593 0.574", "H -1.921 -0.106 0.531", "H -2.693 0.803 -0.543"], "saddle 2": ["O -0.340 -0.951 -2.571", "Si -1.041 -0.370 -1.216", "O -1.460 1.191 -1.361", "O -2.304 -1.379 -1.014", "O 0.081 -0.505 0.013", "Si -0.088 -0.299 1.716", "F 1.582 -0.250 1.802", "F -0.248 -1.776 2.370", "F -0.147 0.780 2.951", "F -1.730 -0.044 1.470", "O 2.376 -1.073 -0.714", "O -0.079 2.464 0.536", "H 0.291 -0.394 -3.050", "H -1.018 1.803 -0.716", "H -2.807 -1.285 -0.190", "H 0.744 2.896 0.258", "H 2.397 -1.965 -1.112", "H 1.364 -0.839 -0.403", "H -0.502 3.093 1.141", "H 2.930 -1.098 0.091"], "intermediate 2": ["O 2.676 0.618 -0.468", "Si 1.358 0.702 0.468", "O 1.887 0.274 1.938", "O 0.577 2.141 0.416", "O 0.184 -0.320 -0.133", "Si -1.587 -0.581 0.526", "F -1.183 -2.131 0.944", "F -3.147 -0.668 1.076", "F -1.009 0.083 1.948", "F -2.004 -0.980 -1.034", "O -1.912 1.246 0.021", "O 0.862 -1.834 -2.025", "H 2.658 0.967 -1.372", "H 1.218 0.130 2.626", "H 0.893 2.912 0.913", "H 1.341 -2.612 -1.695", "H -2.219 1.367 -0.895", "H -1.124 1.837 0.145", "H 0.447 -0.961 -0.916", "H 0.084 -2.191 -2.484"], "saddle 3": ["O 0.050 -0.614 3.307", "Si -0.059 -0.737 1.688", "O -1.033 -1.978 1.298", "O 1.496 -0.872 1.162", "O -0.668 0.575 0.916", "Si -1.289 0.311 -1.615", "F -1.726 0.116 -3.170", "F -2.427 -0.636 -0.848", "F -0.227 -0.962 -1.490", "F -2.202 1.655 -1.272", "O 0.112 1.328 -1.742", "O 2.268 0.725 -0.801", "H -0.749 -0.697 3.850", "H -1.558 -1.879 0.483", "H 2.145 -1.397 1.655", "H 2.808 0.250 -1.458", "H 1.276 1.006 -1.268", "H -0.049 2.283 -1.681", "H 2.077 0.082 -0.052", "H -0.246 1.439 1.041"], "the products' complex": ["O 0.850 -3.449 -1.298", "Si 0.358 -2.018 -0.707", "O 1.617 -1.167 -0.033", "O -0.202 -1.060 -1.895", "O -0.749 -2.417 0.418", "Si -1.720 1.574 0.813", "F -2.144 1.966 2.385", "F -1.283 1.160 -0.776", "F -2.928 2.493 0.230", "F -2.054 -0.007 1.107", "O -0.167 2.167 1.028", "O 1.888 1.377 -0.188", "H 1.600 -3.487 -1.910", "H 2.061 -1.518 0.757", "H -0.604 -0.207 -1.629", "H 1.820 0.355 -0.164", "H 1.036 1.749 0.284", "H 0.034 2.526 1.907", "H 1.873 1.660 -1.122", "H -1.286 -1.697 0.793"], "saddle 4": ["O 1.010 -1.784 -1.184", "Si -0.281 -0.804 -1.337", "O -1.615 -1.378 -0.527", "O -0.726 -0.741 -2.904", "O -0.055 0.623 -0.645", "Si 0.868 1.721 0.204", "F 1.970 2.097 1.371", "F -0.265 1.568 1.510", "F 0.328 3.178 -0.276", "F 2.126 1.576 -0.884", "O 1.899 -0.714 1.126", "O -2.292 0.034 1.461", "H 1.513 -1.605 -0.353", "H -2.007 -2.241 -0.730", "H -0.050 -0.591 -3.582", "H -2.104 -0.592 0.656", "H 2.825 -0.549 1.364", "H 1.483 -1.027 1.944", "H -1.521 0.691 1.505", "H -3.108 0.537 1.278"], "intermediate 3": ["O 3.106 -0.661 -1.066", "Si 1.502 -0.797 -0.801", "O 0.800 -1.280 -2.200", "O 1.361 -1.959 0.383", "O 0.815 0.502 -0.169", "Si -0.684 1.311 -0.240", "F -0.385 2.102 -1.685", "F -1.500 0.080 -1.064", "F -1.247 0.598 1.253", "F -0.196 2.646 0.639", "O -0.233 -1.462 2.283", "O -2.456 2.208 -0.258", "H 3.417 -0.133 -1.817", "H -0.153 -1.096 -2.261", "H 1.663 -2.868 0.231", "H -0.673 -0.612 1.939", "H 0.455 -1.740 1.557", "H 0.255 -1.240 3.099", "H -3.219 1.607 -0.323", "H -2.628 2.793 0.500"], "saddle 5": ["O -1.180 2.001 -1.260", "Si -1.323 0.841 -0.116", "O -0.919 1.371 1.396", "O -2.872 0.321 -0.157", "O -0.181 -0.225 -0.489", "Si 0.525 -1.610 0.270", "F 1.372 -2.761 1.145", "F 0.135 -2.663 -0.958", "F -0.875 -1.917 1.156", "F 2.041 -1.197 -0.511", "O 1.788 0.565 -2.207", "O 1.089 -0.387 1.699", "H -1.822 2.723 -1.313", "H -1.559 1.822 1.967", "H -3.146 -0.359 0.478", "H 0.429 0.331 1.872", "H 2.334 1.359 -2.038", "H 2.030 -0.169 -1.518", "H 1.278 -0.823 2.547", "H 0.856 0.780 -1.965"]}, "run_times": ["search by a learned potential (OrbMol-v2) plus a model of solvation, 3 runs (8 to 20 atoms): 83 to 1,264 s each on 16 vCPUs (AMD EPYC, Intel Xeon).", "convergence of saddles, with the descents to their ends, by B3LYP-D4 in C-PCM water, in PySCF, 9 runs (20 atoms): 208 to 1,657 s each on 8 vCPUs (AMD EPYC, Intel Xeon).", "relaxation of the lowest candidates by B3LYP-D4 in C-PCM water, in PySCF, 5 runs (20 atoms): 288 to 855 s each on 8 vCPUs (AMD EPYC, Intel Xeon).", "vibrations by B3LYP-D4 in C-PCM water, in PySCF, 11 runs (12 to 20 atoms): 113 to 567 s each on 16 vCPUs (AMD EPYC).", "def2-TZVPD single points in PySCF, in four functionals in SMD water, and in ωB97M-V also in C-PCM and a vacuum, 16 runs (2 to 20 atoms): 11 to 826 s each on 4 vCPUs (AMD EPYC, Intel Xeon).", "relaxation of the lowest candidates by B3LYP-D4 in C-PCM water, in PySCF, 5 runs (2 to 12 atoms): 12 to 435 s each on 4 vCPUs (AMD EPYC, Intel Xeon).", "vibrations by B3LYP-D4 in C-PCM water, in PySCF, 4 runs (2 to 9 atoms): 7 to 62 s each on 4 vCPUs (AMD EPYC).", "search by a learned potential (OrbMol-v2) plus a model of solvation, 3 runs (2 to 9 atoms): 11 to 208 s each on 4 vCPUs (AMD EPYC, Intel Xeon)."]}